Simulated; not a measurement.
{"formula": "NdMnO4", "space_group": "I4_1/amd", "property": "band gap", "method": {"name": "HSE06, without phonons or spin–orbit coupling", "program": "our DFT code", "known_error": "In our tests on 44 magnetic insulators of 3d metals, HSE06 missed the measured gap, mostly an edge of absorption, by 0.7 eV on average, and was usually too wide."}, "notes": ["HSE06's band edges were sought on its k-mesh, at points where the ground state's bands lie at or near their edges, and where its own levels pointed to a narrower gap. So a place that symmetry doesn't fix is usually taken from those bands, and is only rough.", "Real 4f levels can lie within the gap, and absorb light below it.", "Excitations within a partly filled d shell can absorb light far below this gap.", "Coordinates of k are in the reciprocal axes of the conventional cell.", "The remaining notes are on the crystal's structure and ground state.", "Nd is calculated as trivalent, with its 4f electrons held in the core, so their moment and levels are left out. Its PAW file is pslibrary's, regenerated with an added f projector that was set by agreement with VASP.", "r²SCAN+U can choose the wrong magnetic order, or give one to a crystal that really has none."], "structure": {"origin_choice": 2, "cell": {"a": 7.326, "c": 6.381}, "sites": [["Nd", "4a", 0, 0.75, 0.125], ["Mn", "4b", 0, 0.25, 0.375], ["O", "16h", 0, 0.0727, 0.2057]], "relaxed_in": "r²SCAN+U (U = 1.7 eV on Mn)", "starting_structure": "a calculated one, made by putting other elements into a structure from the Materials Project or the Crystallography Open Database and relaxing it with the learned potential PET-OMat"}, "values": {"band_gap_eV": 3.2, "gap_type": "indirect", "valence_top_at": "zone-boundary point k = (0.5, 0.5, 0.5)", "conduction_bottom_at": "Γ", "least_direct_gap_eV": 3.34, "least_direct_gap_at": "near k = (0.04, 0, 0.72)", "sizes_of_the_largest_moments_within_atomic_spheres_μB": {"Mn": 1.54}}, "ground_state": {"method": "r²SCAN+U", "program": "our DFT code", "energy_above_hull_meV_per_atom": 59, "band_gap_eV": 1.84, "magnetic_order_without_4f_moments": "antiferromagnetic"}, "run_times": {"this_property": ["Our DFT code, HSE06 single point with band energies (12 atoms, 45 k-points, bands at 7 k-points, spin-polarised): 9.9 min on 16 vCPUs (AMD EPYC)."]}}